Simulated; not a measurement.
{"formula": "FeCo2Rh9", "space_group": "P4/mmm", "property": "plasma frequency and Fermi velocity", "method": {"name": "r²SCAN", "program": "The DFT code and BoltzTraP2 26.3.1", "known_error": "In our tests on 28 metals, its plasma frequencies missed the measured ones by 13% in the median and were mostly too high, most of all in the magnets Fe and FeSn, at 1.7 and 2.6 times the measured."}, "notes": ["The sums over the Fermi surface are at 300 K, without spin–orbit coupling. The plasma frequency is Drude's, unscreened. All electrons are taken to have one mean free path λ, which isn't calculated. Correlations that make electrons heavier are left out.", "These are the figures of the magnetic order that is given, and can change much with that order.", "The remaining notes are on the crystal's structure and ground state.", "r²SCAN puts the magnetic metals Cr, Fe and Co too low in energy beside many of their compounds, so one that has been made can seem unstable, most of all where that element is among its competing phases.", "r²SCAN can give a metal moments that are too large, or that the real one lacks, and can choose the wrong order."], "caution": "Some of these results are doubtful; see the notes after them.", "values": {"plasma_frequency_eV": 6.0, "rms_fermi_velocity_1e5_m_per_s": 4.6, "resistivity_times_mean_free_path_1e-16_ohm_m2": 7.16, "lowest_plasma_frequency_eV": 5.74, "highest_plasma_frequency_eV": 6.13, "resistivity_times_mean_free_path_along_best_axis_1e-16_ohm_m2": 6.8, "resistivity_times_mean_free_path_along_worst_axis_1e-16_ohm_m2": 8.02, "spin_polarisation_of_current_percent": 25}, "structure": {"cell": {"a": 3.765, "c": 11.309}, "sites": [["Fe", "1a", 0, 0, 0], ["Co", "2g", 0, 0, 0.3336], ["Rh", "1c", 0.5, 0.5, 0], ["Rh", "2e", 0, 0.5, 0.5], ["Rh", "2h", 0.5, 0.5, 0.3338], ["Rh", "4i", 0, 0.5, 0.1688]], "relaxed_in": "r²SCAN", "starting_structure": "a calculated one from the Alexandria database"}, "ground_state": {"method": "r²SCAN", "program": "dft", "energy_above_hull_meV_per_atom": 32, "magnetic_order": "ferromagnetic"}, "notes_on_the_results": {"notes": ["The plasma frequency is 6.13 eV in the ab plane and 5.74 along c, with a root mean square of 6.00.", "The resistivity times λ is 6.80 × 10⁻¹⁶ Ω m² in the ab plane and 8.02 along c, with a harmonic mean of 7.16.", "The mean plasma frequency is 4.74 eV for the majority spin and 3.68 eV for the minority spin, which add in squares. In these sums the two spins have 0.31 and 0.57 states per eV and atom, with root-mean-square velocities of 6.12 and 3.50 × 10⁵ m/s. With one relaxation time, the current's spin polarisation is 25%, in favour of the majority spin.", "A check of the slopes at some points suggests that the interpolation makes the plasma frequency about 4% too low."]}, "run_times": {"this_property": ["r²SCAN single point with band energies, 82 runs (12 atoms, 588 k-points, spin-polarised): from 20 s (bands at 293 k-points) to 98 s (bands at 329 k-points) on 16 vCPUs, summing to 51 min.", "BoltzTraP2, band interpolation and Boltzmann transport, 5 runs (12 atoms, 34 bands): from 8 s (56 irreducible k-points) to 45 s (2,052 irreducible k-points) on 4 vCPUs (Intel Xeon), summing to 98 s.", "BoltzTraP2, band interpolation and Boltzmann transport, 2 runs (12 atoms, 34 bands): 2.7 min (5,525 irreducible k-points) and 26 min (15,120 irreducible k-points) on 32 vCPUs (AMD EPYC).", "Together these used 29 vCPU-hours."]}}